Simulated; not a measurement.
{"formula": "Rb2KIrO6", "space_group": "Fm-3m", "property": "Mössbauer parameters", "of": {"nucleus": "193Ir"}, "method": {"name": "r²SCAN", "program": "dft", "known_error": "In our tests its isomer shifts missed 7 measured ones by 0.12 mm/s on average, of a range of 2.5, but none was in an alloy."}, "notes": ["The parameters are for atoms at rest. They are calculated with harder PAW data than usual. Velocities are for the γ ray of 73 keV.", "The isomer shift is against Ir metal, from the density at the nucleus by a straight line that is fitted to the measured shifts of 7 sites. So few sites make the known error itself unsure, and five of them are complex ions, which we calculated in salts of our own choice.", "The values leave out spin–orbit coupling."], "caution": "The crystal's structure or ground state is in some doubt; see the notes after the results.", "structure": {"cell": {"a": 8.841}, "sites": [["Rb", "8c", 0.25, 0.25, 0.25], ["K", "4a", 0, 0, 0], ["Ir", "4b", 0.5, 0.5, 0.5], ["O", "24e", 0.2924, 0, 0]], "relaxed_in": "r²SCAN", "starting_structure": "a calculated one from the Alexandria database"}, "values": {"sites": {"Ir": {"isomer_shift_mm_per_s": 3.43, "quadrupole_splitting_mm_per_s": 0}}}, "ground_state": {"method": "r²SCAN", "program": "dft", "energy_above_hull_meV_per_atom": 72, "magnetic_order": "none"}, "notes_on_the_results": {"notes": ["By Löwdin's projections, Ir's d orbitals hold 6.24 electrons. These counts move charge from anions to cations, so they compare only between sites with like neighbours, and to about 0.03 electron.", "The remaining notes are on the crystal's structure and ground state.", "In our tests on compounds of Rh, Ir, Pd, Pt or Au with oxygen or a halogen, so narrow a gap in r²SCAN was typically 45 to 65% narrower than HSE06's, which may itself be too wide."]}, "run_times": {"this_property": ["r²SCAN single point with electric field gradients (10 atoms, 6×6×6 k-mesh, 800 eV cutoff): 14 s on 4 vCPUs (Intel Xeon).", "r²SCAN single point (10 atoms, 6×6×6 k-mesh): 7 s on 4 vCPUs (Intel Xeon).", "Together these used 84 vCPU-seconds."]}}